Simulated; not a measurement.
{"formula": "Zr8C4O", "space_group": "P-4m2", "property": "relaxed structure and formation energy", "method": {"name": "r²SCAN", "program": "dft", "known_error": "On alloys and other crystals with few anions or none in our tests, it missed measured formation enthalpies by 0.05 eV per atom and volumes by 1.5% on average. Its competing phases and elements may have used any of our builds. Put on one zero, their energies agreed within 0.13 meV per atom in nine of ten, but about one magnetic run in fifty ended in another state."}, "notes": ["A learned potential took the relaxation's first steps, and DFT finished it. No distortion of lower symmetry was looked for, except any that an order of spins or orbitals brings, so the crystal may be unstable against one.", "The hull is built from a list of measured and predicted phases of these elements, in the same method. Most of those were relaxed by a learned potential and then loosely by DFT, which in a few left the potential's cell as it was.", "In our tests the cohesive energies of 22 transition metals missed by 0.4 eV per atom on average, and a compound carries its elements' errors in proportion.", "The states at the Fermi level are averaged over about 0.1 eV.", "A label such as Zr1 counts that element's sites, in the structure's order.", "The formation energy is relative to ω-Zr (lower in r²SCAN than its usual form), graphite and O₂ molecules.", "Our list of phases has no other structure of this formula, so none was compared."], "values": {"formation_energy_eV_per_atom": -1.072, "energy_above_hull_meV_per_atom": 73, "cohesive_energy_eV_per_atom": 7.13, "band_gap_eV": 0.0, "states_at_fermi_level_per_eV_per_atom": 0.42, "unenhanced_sommerfeld_coefficient_mJ_per_K2_per_mol_of_atoms": 1.0, "density_g_per_cm3": 6.4, "volume_Å3_per_atom": 15.84, "magnetic_order": "none", "dimensions_of_bonding": 3, "is_polar": false, "nearest_neighbours_Å": {"Zr–C": 2.21, "Zr–O": 2.32}, "neighbours": {"Zr1 and Zr4": "3 C at 2.32 to 2.33 Å and 12 Zr at 3.17 to 3.48 Å", "Zr2": "3 C (1 at 2.29 and 2 at 2.32 Å), 1 O at 2.50 Å and 12 Zr at 3.17 to 3.51 Å", "Zr3": "3 C (1 at 2.21 and 2 at 2.32 Å), 2 O at 2.32 Å and 12 Zr at 3.19 to 3.51 Å", "C1, C2 and C3": "6 Zr at 2.21 to 2.33 Å", "O": "6 Zr (4 at 2.32 and 2 at 2.50 Å)"}, "lowest_mixture_of_other_formulas": [{"formula": "Zr3C2", "space_group": "Fddd", "share_of_atoms": 0.641, "formation_energy_eV_per_atom": -0.885, "structure_is_from": "OQMD"}, {"formula": "Zr6C3O2", "space_group": "C2/m", "share_of_atoms": 0.188, "formation_energy_eV_per_atom": -1.685, "structure_is_from": "Alexandria"}, {"formula": "Zr3O", "space_group": "R-3c", "share_of_atoms": 0.171, "formation_energy_eV_per_atom": -1.52, "structure_is_from": "the Materials Project"}], "energy_above_that_mixture_meV_per_atom": 73}, "structure": {"cell": {"a": 4.634, "c": 9.59}, "sites": [["Zr", "2e", 0, 0, 0.2422], ["Zr", "2f", 0.5, 0.5, 0.2612], ["Zr", "2g", 0, 0.5, 0.0141], ["Zr", "2g", 0, 0.5, 0.487], ["C", "1a", 0, 0, 0], ["C", "1c", 0.5, 0.5, 0.5], ["C", "2g", 0, 0.5, 0.2442], ["O", "1b", 0.5, 0.5, 0]], "relaxed_in": "r²SCAN", "before_relaxation": {"source": "a calculated one, made by putting other elements into a structure from the Materials Project or the Crystallography Open Database and relaxing it with the learned potential PET-OMat", "space_group": "P-4m2", "cell": {"a": 4.64, "c": 9.554}, "sites": [["Zr", "2e", 0, 0, 0.2417], ["Zr", "2f", 0.5, 0.5, 0.2611], ["Zr", "2g", 0, 0.5, 0.0136], ["Zr", "2g", 0, 0.5, 0.4877], ["C", "1a", 0, 0, 0], ["C", "1c", 0.5, 0.5, 0.5], ["C", "2g", 0, 0.5, 0.2472], ["O", "1b", 0.5, 0.5, 0]]}}, "notes_on_the_results": {"notes": ["Through their 3 C, Zr1 and Zr4 each share edges with 2 Zr, and corners with 11 Zr (Zr–C–Zr 90 to 180°). Through its 3 C and 1 O, Zr2 shares edges with 4 Zr, and corners with 12 Zr (Zr–C/O–Zr 90 to 180°). Through its 3 C and 2 O, Zr3 shares edges with 8 Zr, and corners with 9 Zr (Zr–C/O–Zr 93 to 180°).", "No lower state came from starting with parallel spins."]}, "run_times": {"relaxation_and_ground_state": ["The learned potential PET-MAD, first guess at the structure, which DFT may not use (13 atoms): 13 s on 4 vCPUs (Intel Xeon).", "r²SCAN single point, 5 runs (13 atoms): from 10 s (192 k-points, light settings) to 45 s (192 k-points, spin-polarised, light settings) on 4 vCPUs, summing to 1.9 min.", "r²SCAN relaxation (13 atoms, 192 k-points, 6 steps): 13 s on 16 vCPUs (AMD EPYC).", "r²SCAN single point with band energies (13 atoms, 216 k-points, bands at 121 k-points): 13 s on 16 vCPUs (AMD EPYC).", "Together these used 15 vCPU-minutes."]}}